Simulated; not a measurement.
{"formula": "HfTcCoSn", "space_group": "F-43m", "property": "magnetic ground state among collinear orders", "method": {"name": "r²SCAN", "program": "dft", "known_error": "On metals of V to Ni other than oxides and halides in our tests, it told rightly whether a magnet has a net moment or is an antiferromagnet in 82 of 96, made strong magnets' net moments 14% too large on average, and gave moments to 13 of 22 that have no magnetic order. Its competing phases and elements may have used any of our builds. Put on one zero, their energies agreed within 0.13 meV per atom in nine of ten, but about one magnetic run in fifty ended in another state."}, "notes": ["The moments are spins alone, and a site's is that within a sphere whose radius is about 0.4 of its atom's shortest bond.", "The values with spin–orbit coupling rest on a further run, with no atom moved and the spins started along c. All the others leave it out.", "r²SCAN puts the magnetic metals Cr, Fe and Co too low in energy beside many of their compounds, so one that has been made can seem unstable, most of all where that element is among its competing phases. r²SCAN puts grey tin, the reference for Sn, about 0.1 eV per atom too far below white tin, the metal (against the real difference in Mehl et al., arXiv:2010.07168). So a metal's formation energy can be about 0.1 eV too high for each Sn atom, as our fit to measured intermetallics also finds, with a wide scatter. That changes its energy above the hull only where elemental Sn is a competing phase.", "Plain r²SCAN's moments in the antiferromagnetic metals that we tested were about right where the measured ones are large, but 1 to 2 μB too high where those are about 2 μB or less. Plain r²SCAN also gives moments, small or large, to many metals that have no magnetic order."], "caution": "Some of these results are doubtful; see the notes after them.", "values": {"magnetic_order": "antiferromagnetic", "kind_of_order_is_decided_in_this_method": true, "net_moment_μB_per_formula_unit": 0.0, "site_moments_μB": {"Co": [0.69, -0.69]}, "with_spin_orbit": {"sizes_of_spin_moments_μB": {"Co": 0.67}}, "without_it_on_the_same_k_points": {"sizes_of_spin_moments_μB": {"Co": 0.69}}, "list_of_orders": [{"order": "the ground state's order (spins opposed in half of the Co–Co pairs at 4.48 Å)", "energy_meV_per_magnetic_atom": -5.9}, {"order": "no moments", "energy_meV_per_magnetic_atom": 0}]}, "structure": {"cell": {"a": 6.347}, "sites": [["Hf", "4a", 0, 0, 0], ["Tc", "4c", 0.25, 0.25, 0.25], ["Co", "4d", 0.75, 0.75, 0.75], ["Sn", "4b", 0.5, 0.5, 0.5]], "relaxed_in": "r²SCAN", "starting_structure": "a calculated one from the Open Quantum Materials Database"}, "ground_state": {"method": "r²SCAN", "program": "dft", "energy_above_hull_meV_per_atom": 71}, "notes_on_the_results": {"notes": ["By their coarse meshes of k-points, the list's energies can be several meV off.", "Spins are opposed in half of the Co–Co pairs at 4.49 Å and in all at 6.35 Å. The spins form alternating (111) layers, 3.7 Å apart. Only some starts reach its moments, and DFT often gives such a metal moments that the real one lacks, so this one's may not be real.", "This is the lowest state found from six collinear starts. The list's distances and energies, per Co, are from rougher runs with fewer k-points, on the structure relaxed from parallel spins. With the two compared states relaxed and with the full k-points, this state lies 7.1 meV per Co below the state without moments."]}}